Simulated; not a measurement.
{"formula": "Tb4FeGa12", "space_group": "Im-3m", "property": "orbital make-up of the electronic states", "method": {"name": "r²SCAN, with Löwdin's projections of the states", "program": "our DFT code", "known_error": "In our tests on 61 crystals, our DFT code and VASP agreed within 0.05 eV on a centre and 1 point on a share nine times in ten, but another choice of orbitals often changes a share by 10 to 60% of itself, and typically moves a centre by 0.1 eV, or by 0.3 for an early metal's d and 0.7 for a metal's p."}, "notes": ["Our DFT code projects the states on free atoms' orbitals, made orthogonal by Löwdin's method, and our own script averages over energy, so counts and shares are approximate.", "A shell's centre is the mean energy of the middle 80% of its filled states, over all its element's atoms, and its marks are the means around their 10% and 90% points. Its count includes its share of the bonds, so a formally empty shell has one too.", "Energies are from the Fermi level, and states are counted down to −12 eV, or −17 for Tb 5d, Ga 4s and Ga 4p. A shell may have gaps between its marks, so its centre is a mean and needn't be a level. Weight in a distant band can pull a mark far out, and the centre too.", "Densities of states are of both spins, and are converged to about 5%, except beside narrow peaks and in dips. Those at the Fermi level are averaged over about 0.1 eV, so beside a steep edge they take in its tail.", "The rest of the states lies in shells that aren't named, such as most elements' outer s, or in no orbital, as between the atoms. Most metals' empty p shells aren't projected on, so their neighbours' counts and shares take in part of that weight.", "The d shell of Tb is wide enough to take in part of the neighbours' states, so its weight in the filled states and at the Fermi level can be too high.", "The remaining notes are on the crystal's structure and ground state.", "Tb is calculated as trivalent, with its 4f electrons held in the core, so their moment and levels are left out. Its PAW file is pslibrary's, regenerated with an added f projector that was set by agreement with VASP.", "r²SCAN puts the magnetic metals Cr, Fe and Co too low in energy beside many of their compounds, so one that has been made can seem unstable, most of all where that element is among its competing phases.", "r²SCAN can give a metal moments that are too large, or that the real one lacks, and can choose the wrong order."], "values": {"filled_shells": {"Tb 5d": {"electrons_per_atom": 2.5, "centre_eV": -2.79, "lower_mark_eV": -6.9, "upper_mark_eV": -0.7}, "Fe 3d": {"electrons_per_atom": 6.7, "centre_eV": -2.72, "lower_mark_eV": -4.0, "upper_mark_eV": -1.0}, "Ga 4s": {"electrons_per_atom": 1.1, "centre_eV": -6.37, "lower_mark_eV": -9.7, "upper_mark_eV": -2.5}, "Ga 4p": {"electrons_per_atom": 2.0, "centre_eV": -3.36, "lower_mark_eV": -8.1, "upper_mark_eV": -0.9}}, "states_at_the_fermi_level_per_eV_per_atom": 0.25, "mean_states_per_eV_per_atom_in_ranges_from_the_fermi_level": {"−1.5 to 0 eV": 0.44, "−0.3 to 0 eV": 0.28, "0 to 0.3 eV": 0.35, "0 to 1.5 eV": 0.36}, "shares_at_the_fermi_level_percent": {"Ga 4p": 41, "Tb 5d": 23, "Fe 3d": 17, "Ga 4s": 15, "the rest": 4}, "states_at_the_fermi_level_per_eV_per_atom_of_its_element": {"Tb 5d": 0.24, "Fe 3d": 0.73, "Ga 4s": 0.051, "Ga 4p": 0.14}}, "structure": {"cell": {"a": 8.552}, "sites": [["Tb", "8c", 0.25, 0.25, 0.25], ["Fe", "2a", 0, 0, 0], ["Ga", "12d", 0.25, 0, 0.5], ["Ga", "12e", 0.2897, 0, 0]], "relaxed_in": "r²SCAN", "starting_structure": "a measured one from the Crystallography Open Database"}, "ground_state": {"method": "r²SCAN", "program": "our DFT code", "energy_above_hull_meV_per_atom": 9, "magnetic_order_without_4f_moments": "ferromagnetic"}, "notes_on_the_results": {"notes": ["Within 1.5 eV of the Fermi level the density of states, per eV and atom and averaged over about 0.1 eV, is highest (0.82) at −1.35 eV. Within 1.5 eV of the Fermi level it is lowest (0.25) at the Fermi level."]}, "run_times": {"this_property": ["Our DFT code, r²SCAN single point with density of states, 2 runs (17 atoms, 11×11×11 k-mesh for the density of states, spin-polarised): 58 s (6×6×6 k-mesh) and 61 s (9×9×9 k-mesh) on 16 vCPUs (AMD EPYC)."]}}